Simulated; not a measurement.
{"formula": "CuIn4AlSe8", "space_group": "P-42m", "property": "electronic permittivity and Born charges", "method": {"name": "HSE06 perturbation theory, with the ions held, on the structure from r²SCAN+rVV10", "program": "dft", "known_error": "In our tests of HSE06 on 19 crystals without moments, the electronic permittivity was typically 2% from the measured one, and at worst 35% too low."}, "notes": ["The structure's stability wasn't tested in HSE06.", "The remaining notes are on the crystal's structure and ground state.", "r²SCAN+rVV10 puts Cu's and Ag's filled d levels too high, so such a compound's gap is typically 0.6 to 1.1 eV too narrow, and can close."], "caution": "Some of these results are doubtful; see the notes after them.", "values": {"electronic_permittivity": null, "refractive_index": null, "principal_refractive_indices": null, "birefringence": null, "reflectance_below_the_gap": null, "electronic_polarisability_Å3_per_formula_unit": null, "electronic_permittivity_tensor": null, "born_charges_e": null}, "structure": {"cell": {"a": 5.789, "c": 11.211}, "sites": [["Cu", "1a", 0, 0, 0], ["In", "4m", 0, 0.5, 0.2447], ["Al", "1b", 0.5, 0.5, 0.5], ["Se", "4n", 0.2436, 0.2436, 0.3952], ["Se", "4n", 0.2562, 0.2562, 0.8927]], "relaxed_in": "r²SCAN+rVV10", "starting_structure": "a calculated one, made by putting other elements into a structure from the Materials Project or the Crystallography Open Database and relaxing it with the learned potential PET-OMat"}, "ground_state": {"method": "r²SCAN+rVV10", "program": "dft", "energy_above_hull_meV_per_atom": 8, "magnetic_order": "none"}, "notes_on_the_results": {"notes": ["Those differ slightly, which adds to the error of any difference between the runs, and can by itself fail a check.", "The numbers that follow are only as calculated, and are too unsure to count as results. The response to a field didn't converge with the k-points of our usual mesh, and no finer one was run.", "Electronic permittivity ε∞, with the ions held: 6.71 in the plane of a and b and 6.67 along c, with a mean of 6.70. Well below the gap and above the vibrations, the mean gives a refractive index of 2.588, and the birefringence is 0.007, with the lower index for a field along c.", "Born charges in e, as means over directions: Cu +0.87, In +2.87 (principal values +2.62, +2.88 and +3.13), Al +2.49 (principal values +2.25, +2.25 and +2.98), Se1 −2.09 (principal values −2.63, −2.50 and −1.13), Se2 −1.63 (principal values −2.61, −1.43 and −0.85).", "Where the gap without exact exchange is narrow or closed, as it is here, HSE06's electronic permittivity can be far off."]}, "run_times": {"this_property": ["HSE06 single point (14 atoms, 32 k-points): 48 s on 16 vCPUs (Intel Xeon).", "HSE06 DFPT permittivity and Born charges with their ground state (14 atoms, 32 k-points): 27 min on 32 vCPUs (Intel Xeon).", "r²SCAN DFPT permittivity and Born charges with their ground state (14 atoms, 32 k-points): 3.4 min on 16 vCPUs (Intel Xeon).", "r²SCAN DFPT permittivity and Born charges with their ground state (14 atoms, 100 k-points, 405-point k-mesh for the density and further k-points of its own for the field's response): 2.6 min on 16 vCPUs (AMD EPYC).", "Together these used 16 vCPU-hours."]}}